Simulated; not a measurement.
{"formula": "Zn2SiO4", "space_group": "Pnma", "property": "Seebeck coefficient against doping and temperature", "of": {"carriers": "holes"}, "method": {"name": "Boltzmann equation at a constant relaxation time, on HSE06's bands with spin–orbit coupling, as our own script fitted them to its levels and r²SCAN's", "program": "The DFT code and BoltzTraP2 26.3.1", "known_error": "In our only tests with gaps over 1 eV in r²SCAN, on three oxides and TiCoSb, whose gaps reach 2.2 eV, it fell short of all 14 measured coefficients, typically by a third. Our checks add no k-points between the lines that a note describes, so a value can occasionally be off by several times what they show, above all where many bands cross near an edge, as in a supercell."}, "notes": ["Each mass is that of one parabolic band with as many holes and the same conductivity or Seebeck coefficient.", "The values without an axis are for grains of all orientations side by side.", "While one sign of carrier conducts, the coefficient depends on how the relaxation time changes with energy, and not on its length. The second set of values has scattering in proportion to the density of states, which in doped crystals missed measurements by more, nearly always falling short, and sometimes had the wrong sign.", "Doping only moves the Fermi level in the static crystal's bands, which is crude at 10²¹ per cm³. Phonon drag and polarons are left out, and whether the crystal can be so doped or so heated isn't calculated.", "The remaining notes are on the crystal's structure and ground state.", "The measured crystal that matches it was made under high pressure, and may be only metastable at normal pressure.", "A real form can lie above another if it is made at high pressure or temperature. DFT can also misrank two forms, as r²SCAN puts rutile above anatase, and hcp Co above bcc.", "The gap in r²SCAN is typically 20 to 30% too narrow, by our tests."], "caution": "Some of these results are doubtful; see the notes after them.", "values": {"net_doping_per_cm3": [1e+18, 1e+19, 1e+20, 1e+21], "seebeck_coefficient_microvolt_per_K": {"300 K": [606, 409, 226, 111], "600 K": [745, 547, 353, 180], "900 K": [810, 612, 415, 225]}, "seebeck_coefficient_with_scattering_by_density_of_states_microvolt_per_K": {"300 K": [525, 328, 140, 14], "600 K": [636, 438, 244, 75], "900 K": [711, 513, 316, 132]}, "seebeck_coefficient_by_axis_microvolt_per_K": {"a": {"300 K": [609, 412, 228, 104], "600 K": [738, 540, 345, 169], "900 K": [798, 600, 403, 212]}, "b": {"300 K": [601, 404, 223, 119], "600 K": [749, 551, 357, 185], "900 K": [811, 613, 415, 225]}, "c": {"300 K": [602, 405, 225, 121], "600 K": [767, 569, 376, 210], "900 K": [849, 651, 454, 267]}}, "conductivity_over_relaxation_time_1e18_per_ohm_m_s": {"300 K": [0.014, 0.14, 1.4, 11], "600 K": [0.01, 0.1, 0.98, 8.4], "900 K": [0.0071, 0.071, 0.7, 6.4]}, "conductivity_over_relaxation_time_by_axis_1e18_per_ohm_m_s": {"a": {"300 K": [0.025, 0.25, 2.4, 19], "600 K": [0.017, 0.17, 1.7, 14], "900 K": [0.012, 0.12, 1.1, 10]}, "b": {"300 K": [0.013, 0.13, 1.2, 9.4], "600 K": [0.0089, 0.088, 0.87, 7.5], "900 K": [0.0064, 0.063, 0.63, 5.7]}, "c": {"300 K": [0.0056, 0.056, 0.53, 4.3], "600 K": [0.0042, 0.041, 0.41, 3.7], "900 K": [0.0034, 0.034, 0.34, 3.2]}}, "fermi_level_below_the_valence_band_top_eV": {"300 K": [-0.11, -0.05, 0.01, 0.12], "600 K": [-0.31, -0.19, -0.07, 0.07], "900 K": [-0.54, -0.36, -0.18, 0.01]}, "conductivity_mass_in_electron_masses": {"300 K": [2.0, 2.0, 2.1, 2.6], "600 K": [2.8, 2.8, 2.9, 3.4], "900 K": [4.0, 4.0, 4.0, 4.4]}, "seebeck_mass_in_electron_masses": {"300 K": [2.4, 2.4, 2.6, 4.1], "600 K": [3.5, 3.5, 3.6, 4.0], "900 K": [3.9, 3.9, 3.9, 4.0]}, "highest_power_factor_over_relaxation_time_1e10_W_per_m_K2_s": {"300 K": 13, "600 K": 27, "900 K": 32}, "doping_at_that_power_factor_per_cm3": {"300 K": 1e+21, "600 K": 1e+21, "900 K": 1e+21}, "seebeck_coefficient_at_that_power_factor_microvolt_per_K": {"300 K": 111, "600 K": 180, "900 K": 225}, "gap_of_these_bands_eV": 4.7}, "structure": {"cell": {"a": 10.279, "b": 6.657, "c": 5.064}, "sites": [["Zn", "8d", 0.156, 0.0004, 0.1755], ["Si", "4c", 0.4079, 0.25, 0.1767], ["O", "4c", 0.0606, 0.25, 0.2383], ["O", "4c", 0.3878, 0.25, 0.8567], ["O", "8d", 0.1629, 0.5497, 0.795]], "relaxed_in": "r²SCAN", "starting_structure": "a measured one from the Crystallography Open Database"}, "ground_state": {"method": "r²SCAN", "program": "dft", "energy_above_hull_meV_per_atom": 14, "magnetic_order": "none"}, "notes_on_the_results": {"notes": ["The bands are r²SCAN's, corrected by a fit to HSE06's own levels at 38 k-points. Near the edges the fit misses a point that is left out of it by about 4 meV, on average.", "The bands have a gap of 4.70 eV, against a gap of 3.37 eV in r²SCAN with spin–orbit coupling.", "Within 0.3 eV of their top, the valence bands have maxima at Γ (one valley), at Γ (one valley, 0.13 eV lower), at a point near k = (0, 0, 0.38) (one valley, 0.26 eV lower), at the zone-boundary point k = (0, 0, 0.5) (one valley, 0.27 eV lower) and further off at other points. Here k is in the reciprocal axes of the conventional cell. Valleys with a barrier of under 15 meV between them count as one. Where two bands cross, the interpolation can make the crossing look like a valley.", "The sums count the calculated bands' states within 1.2 eV of the band edges, with BoltzTraP2's limit on the Fermi function's argument (fd._FD_XMAX) set to 60. For the second set, our script finds the mean squared velocity at each energy in bins of 0.005 meV, on up to eight randomly shifted k-meshes.", "BoltzTraP2 interpolated the bands from 345 k-points that symmetry leaves distinct, and misses further points near the edges by about 1 meV. The crystal's lattice planes lie up to 10.3 Å apart, so each k-point near a band edge was put on a line of 12 across the zone, at right angles to those planes. As a check, the sums were repeated with lines of half as many, and with a Fourier series that is smoother from one line to the next, each time with other random shifts. That changes the given tables of Seebeck coefficients and conductivities by 3% or less, with a coefficient's size taken as at least 86 μV/K and at most 500.", "The highest power factor is sought among the dopings of 10¹⁷ to 10²¹ per cm³ that give the coefficient the carriers' own sign, and leave the Fermi level within 0.5 eV of the gap. At 300, 600 and 900 K it is still rising at one of those limits.", "The remaining notes are on the crystal's structure and ground state.", "The crystal lies 14 meV per atom above another structure of this formula, a measured one (COD 9007627) in space group R-3."]}, "run_times": {"this_property": ["r²SCAN+SOC single point with band energies, 9 runs (28 atoms, 36 k-points): from 23 s (bands at 8 k-points) to 4.3 min (bands at 75 k-points) on 16 vCPUs, summing to 11 min.", "Gaussian-process model of a hybrid's correction to the bands, 3 runs: 1 s each on 4 vCPUs (AMD EPYC), summing to 3 s.", "HSE06+SOC single point with band energies, 5 runs (28 atoms, 18 k-points, bands at 6 k-points, light settings): 1.7 to 2.1 min each on 32 vCPUs (AMD EPYC), summing to 9.7 min.", "BoltzTraP2, band interpolation and Boltzmann transport, 3 runs (28 atoms, 17 bands): from 27 s (345 irreducible k-points) to 31 s (214 irreducible k-points) on 4 vCPUs (AMD EPYC), summing to 87 s.", "BoltzTraP2, band interpolation and search for valleys (28 atoms, 17 bands, 128 irreducible k-points): 4 s on 4 vCPUs (AMD EPYC).", "Together these used 8.3 vCPU-hours."]}}